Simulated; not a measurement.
{"formula": "CdGeAs2", "space_group": "I-42d", "property": "point defect", "of": {"defect": "interstitial H"}, "method": {"name": "DD-RSH-CAM supercell at one k-point, with the atoms held where r²SCAN+rVV10 left them after a search in PBEsol, and corrected for its size", "program": "VASP 6.6.1, with our DFT code for the band gap and the permittivities, and pydefect 0.10.1 for the correction", "known_error": "Hydrogen's levels were 0.13 eV from measured ones on average in eight semiconductors."}, "notes": ["Those differ slightly, which adds to the error of any difference between the runs, and can by itself fail a check.", "A shallow level's depth isn't the hybrid's own, since the model takes its mass and permittivity from the study in r²SCAN."], "caution": "Some of these results are doubtful; see the notes after them.", "structure": {"cell": {"a": 5.957, "c": 11.236}, "sites": [["Cd", "4a", 0, 0, 0], ["Ge", "4b", 0, 0, 0.5], ["As", "8d", 0.2784, 0.25, 0.125]], "relaxed_in": "r²SCAN+rVV10", "starting_structure": "a calculated one from the Materials Project"}, "values": {"host_band_gap_eV": 0.59, "stable_charges": [1, 0], "transition_levels": [{"charges": "+1/0", "above_valence_band_eV": 0.59, "below_conduction_band_eV": 0.0, "kind": "shallow donor"}]}, "ground_state": {"method": "r²SCAN+rVV10", "program": "our DFT code", "energy_above_hull_meV_per_atom": 0, "magnetic_order": "none"}, "notes_on_the_results": {"notes": ["Charges from +1 to −1 were calculated, in a supercell of 48 atoms whose images lie 11.0 Å apart. There, at one mean-value k-point, away from Γ, VASP relaxed ten defect structures with PBEsol, and then, with r²SCAN+rVV10, the best at each charge that the defect held. A relaxation stops, often at its first step in the second functional, once it is predicted to gain under 4 meV more in the first or 8 meV in the second, and that gain is counted. One that runs out of steps may have up to 50 meV left. The size correction (after Kumagai and Oba) uses a static permittivity of 15.2 to 15.7 by axis, from our DFT code's perturbation theory with r²SCAN. That functional gives this crystal a direct gap of only 0.18 eV, so the permittivity is a rough one, from a coarse k-mesh that avoids the points of high symmetry.", "VASP then ran DD-RSH-CAM on three of the defect's structures and on the perfect cell, with the atoms held. Those are the states that were stable in r²SCAN or might become so, and the hybrid hasn't tested any other charge. The valence-band top is the perfect cell's highest level, moved by r²SCAN's step from its k-point to the true top, and the gap of 0.6 eV is DD-RSH-CAM's by our DFT code. DD-RSH-CAM's share of exact exchange falls from 100% at short range to 7% at long range, which is the inverse of the crystal's electronic permittivity, and is half way between at 0.4 Å.", "As the Fermi level rises through the gap, the defect's charge goes from +1 to 0. (+1/0) is shallow: no deeper state of its electron was found, and a hydrogen-like model with a calculated band mass of 0.055 free-electron masses binds it by under 0.01 eV. No negative state was found to be stable in the gap (though the crossing (+1/−1) lies only 0.27 eV inside the conduction band).", "Counting from the valence-band top, the study from r²SCAN+rVV10's energies, in HSE06's gap of 0.5 eV, has (+1/0) shallow, under 0.01 eV from the conduction-band bottom by a hydrogen-like model.", "At a charge of +1, it has 1 As at 1.54 Å.", "Only its likeliest places were calculated, so a lower one may have been missed. With so narrow a gap in r²SCAN the bands are far from parabolic, so the band mass is rough, and so is a shallow level's depth. Only the nearest neighbours are listed, so longer bonds may be left out.", "The remaining notes are on the crystal's structure and ground state.", "In r²SCAN+rVV10, a gap as narrow as this crystal's is often half the real one, or less."]}, "run_times": {"this_property": ["Our DFT code, r²SCAN DFPT permittivity and Born charges with their ground state (8 atoms, 200 k-points, further k-points of its own for the field's response): 86 s on 16 vCPUs (AMD EPYC).", "Our DFT code, RPA@r²SCAN dielectric matrix at one q-point with its ground state (8 atoms, 4 k-points, 832 empty bands, 150 eV screening cutoff): 15 s on 16 vCPUs (AMD EPYC).", "Our DFT code, DD-RSH-CAM single point (8 atoms, 75 k-points): 41 s on 16 vCPUs (AMD EPYC).", "Our DFT code, DD-RSH-CAM's screened stand-in single point with band energies (8 atoms, 75 k-points, bands at 3 k-points): 56 s on 16 vCPUs (AMD EPYC).", "Our DFT code, r²SCAN single point, 2 runs (8 atoms): 5 s (75 k-points) and 8 s (200 k-points) on 4 vCPUs (AMD EPYC).", "Our DFT code, r²SCAN single point with band energies, 4 runs (8 atoms): from 6 s (147 k-points, bands at 3 k-points) to 13 s (5×5×5 k-mesh, bands at 4 k-points) on 4 vCPUs (AMD EPYC), summing to 39 s.", "Our DFT code, HSE06 single point (8 atoms, 75 k-points): 23 s on 16 vCPUs (AMD EPYC).", "Our DFT code, HSE06 single point with band energies (8 atoms, 75 k-points, bands at 3 k-points): 57 s on 16 vCPUs (AMD EPYC).", "Our DFT code, r²SCAN DFPT permittivity and Born charges with their ground state (8 atoms, 75 k-points): 13 min on 4 vCPUs (AMD EPYC).", "Our DFT code, r²SCAN DFPT Γ-point phonons with their ground state (8 atoms, 75 k-points): 9.9 min on 16 vCPUs (AMD EPYC).", "pydefect, finite-size charge corrections, 12 runs: 2 to 3 s each on 4 vCPUs, summing to 27 s.", "Its runs, timed or not, include those on the perfect crystal, and the semilocal search for the defect's structures."]}}